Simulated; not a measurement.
{"formula": "SrY2F8", "space_group": "C2/m", "property": "point defect", "of": {"defect": "Y vacancy"}, "method": {"name": "r²SCAN supercell at one k-point, searched from several starting structures in PBEsol, corrected for its size, and set against HSE06's band edges", "program": "VASP 6.6.1, with our DFT code for the band edges and the permittivity, and pydefect 0.10.1 for the correction"}, "notes": ["Each charge's spin was chosen at a k-point that splits degenerate levels, and in PBEsol unless another came close there, so a higher one may be the true one. Only the nearest neighbours are listed, so longer bonds may be left out.", "The remaining notes are on the crystal's structure and ground state.", "The gap of a halide in r²SCAN is typically 25 to 35% too narrow, by our tests."], "caution": "Some of these results are doubtful; see the notes after them.", "structure": {"cell": {"a": 6.891, "b": 10.237, "c": 4.203, "beta": 101.83}, "sites": [["Sr", "2a", 0, 0, 0], ["Y", "4h", 0, 0.3219, 0.5], ["F", "4g", 0, 0.2472, 0], ["F", "4i", 0.3794, 0, 0.2063], ["F", "8j", 0.1887, 0.1354, 0.5723]], "relaxed_in": "r²SCAN", "starting_structure": "a calculated one, made by putting other elements into a structure from the Materials Project or the Crystallography Open Database and relaxing it with the learned potential PET-OMat"}, "values": {"stable_charges": null, "transition_levels": null, "formation_energy_with_fermi_level_at_valence_band_top_eV": null, "formation_energy_with_fermi_level_in_mid_gap_eV": null}, "ground_state": {"method": "r²SCAN", "program": "our DFT code", "energy_above_hull_meV_per_atom": 22, "magnetic_order": "none"}, "notes_on_the_results": {"notes": ["Charges from +3 to −3 were calculated, in a supercell of 66 atoms whose images lie 9.8 Å apart. There, at one mean-value k-point, away from Γ, VASP relaxed 60 defect structures with PBEsol, and then, with r²SCAN, the best at each charge that the defect held. A relaxation stops, often at its first step in the second functional, once it is predicted to gain under 4 meV more in the first or 8 meV in the second, and that gain is counted. One that runs out of steps may have up to 50 meV left. The size correction (after Kumagai and Oba) uses a static permittivity taken as 9 to 109 by axis. In our DFT code's perturbation theory with r²SCAN a polar vibration is too near zero in frequency to fix the permittivity, and that vibration is taken as real and very soft.", "The band edges are HSE06's, by our DFT code, 9.4 eV apart. Aligned by the mean electrostatic potential, HSE06's valence-band top lies 1.08 eV below r²SCAN's, and its conduction-band bottom 0.43 eV above r²SCAN's, whose gap is 7.90 eV with the supercell's settings. Unless it is said below, a deep level stays put while those edges move, so its depth changes by that edge's shift.", "The defect's levels aren't settled, since at a charge of +1 a run didn't finish or didn't settle.", "The study goes on without counting those runs of the defect, so none of the numbers below is settled. As the Fermi level rises through the gap, the defect's charge goes from +3 to +2, then −2, then −3. (+3/+2) lies 0.86 eV above the valence-band top and 8.55 eV below the conduction-band bottom. (+2/−2) isn't settled: it comes out 1.31 eV above the valence-band top and 8.10 eV below the conduction-band bottom, but would move towards the trapped hole's level by as much as that one is too deep, divided by its change of charge. The crossing (+2/−3) doesn't depend on that, and lies 1.71 eV above the valence-band top. (−2/−3) lies 3.32 eV above the valence-band top and 6.09 eV below the conduction-band bottom: its hole traps itself on a single F (one with 1 Sr and 1 Y neighbours). That comes from the closed shell's own orbital, counted from the band edge, which avoids the self-interaction that spreads such a carrier. This level moves with that edge, so HSE06's shift is no part of its depth.", "At a charge of −3, its 8 nearest F (at first 2.24 to 2.30 Å away) move by 0.2 to 0.5 Å outwards. At a charge of +2, with five unpaired electrons, one F atom nearby moves 1.1 Å, and then has 1 F at 1.95 Å, while 2 other F atoms move 0.8 to 1.1 Å. At a charge of +3, with two unpaired electrons and 91% of the atoms' spin on four F, one F atom nearby moves 1.2 Å, and then has 1 F at 1.63 Å, while 4 other F atoms move 0.6 to 1.2 Å, and 4 atoms have between them formed 2 F–F bonds of 1.52 to 1.63 Å. At a charge of −2 the defect has the trapped hole. 88% of its orbital is on one F. The F's bond to Y, of 2.12 Å, lengthens by 0.45 Å, and its bond to Sr, of 2.38 Å, lengthens by 0.52 Å. The angle between those two bonds closes from 129° to 107°.", "Formation energy, not settled: −2.50 eV with the Fermi level in mid-gap (2.19 eV at the valence-band top and −16.61 eV at the conduction-band bottom), under the conditions of growth that favour the defect most, with a chemical potential, counted from the element at 0 K, of −14.67 eV for Y, in equilibrium with F₂ gas at 1000 K and 1 bar and solid YF₃ from the Materials Project. Under the conditions that favour it least, it costs 14.67 eV more. Where the energy is below zero, the defect would form until it had moved the Fermi level. These energies put the crystal 22 meV per atom above its competing phases of other formulas, which is within the functional's error, so it is taken as level with them, which narrows the chemical potentials' range or fixes them.", "At a charge of −2 the defect can capture an electron from the conduction-band bottom, which frees 6.09 eV. Its luminescence isn't settled, since its levels aren't, so these numbers are only for information. The atoms then move, by 6.0 amu^½ Å in mass-weighted distance, and give 2.60 eV to phonons, so the emission peaks at 3.49 eV. Of that relaxation, 0.65 eV is the correction for the cell's size, mostly for the ions' polarisation beyond it. The motion and its forces are only those within the cell. By the forces that set off that motion, the phonons' mean energy is 32 meV, and so the Huang–Rhys factor is 82. That makes the band 0.68 eV wide at half its height in the cold, and 0.91 eV at 300 K. The two states' parabolas cross 1.2 eV up, which is the classical barrier to capture without light. Any error in HSE06's gap passes into these energies.", "At a charge of +1 and −1 at least one starting structure didn't settle, or rearranged the whole cell, and is left out. At a charge of −1 or above, the vacancy's holes can bond the anions around it in many ways. So further starting structures brought those anions together, or moved one towards the empty site. The most promising new structures, if any, were also relaxed in r²SCAN, and count where it finds them clearly lower. A still lower one isn't ruled out."], "on_the_method": {"known_error": "This sort of defect wasn't checked systematically, but donors' levels deeper than 0.1 eV were 0.4 eV from measured ones on average, and anion vacancies' 0.6 eV; formation energies were 0.5 eV off for Schottky and Frenkel pairs, nearly all in halides, and a like calculation of neutral oxygen vacancies was 0.8 eV off."}}, "run_times": {"this_property": ["Our DFT code, r²SCAN single point (11 atoms, 80 k-points): 7 s on 4 vCPUs (AMD EPYC).", "Our DFT code, HSE06 single point with band energies (11 atoms, 36 k-points, bands at 1 k-point): 16 s on 16 vCPUs (AMD EPYC).", "Our DFT code, r²SCAN single point with band energies (11 atoms, 147 k-points, bands at 4 k-points): 10 s on 4 vCPUs (AMD EPYC).", "Our DFT code, r²SCAN DFPT Γ-point phonons, permittivity and Born charges with their ground state (11 atoms, 80 k-points, further k-points of its own for the field's response): 18 s on 16 vCPUs (AMD EPYC).", "pydefect, finite-size charge corrections, 66 runs: 2 to 17 s each on 4 vCPUs, summing to 3.3 min.", "Its runs, timed or not, include those on the perfect crystal, and any on an element, but not those behind its hull of competing phases."]}}